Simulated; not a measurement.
{"material": "amorphous Hf₂Si₂O₅N₂", "defect": "Se in place of Si", "method": "These results are calculated by density functional theory, in the hybrid HSE06 unless a key names another functional. The film is modelled by 6 periodic cells, with no surface, which were chosen from 12 for a low energy, a wide gap and few dangling bonds. First the learned potential PET-MAD-S 1.6 quenched them from the melt at about 70 K/ps, with springs to keep hot anions from pairing. r²SCAN then aged each by keeping whichever of over 100 local disturbances lowered it, and r²SCAN+rVV10 relaxed it to zero stress. Plain r²SCAN then relaxed its atoms once more. Each site is a random Si atom of a cell. The film only relaxes about the defect, and isn't melted or annealed with it, so an impurity that was there during growth may be bonded otherwise. Our plane-wave PAW DFT code relaxed each charge at fixed volume and spin, first in r²SCAN (500 eV) from distorted starts and from the neighbouring charges' structures, and then in HSE06 (450 eV) from the best of those, at Γ. Spin–orbit coupling and zero-point motion are left out. Charged cells have Kumagai and Oba's correction, and vertical levels that of Gake et al., both in our own code, with the film's dielectric constants from perturbation theory in r²SCAN, at Γ in one to three of its cells.", "known_error": "In our tests, mostly on vacancies, H and main-group guests in oxides and nitrides, a site's thermodynamic level in HSE06 moved by 0.05 eV in VASP at the same structures (root mean square), by 0.2 in a cell four times as large, and by 0.2 with 60% more starts, which moved a mean of six sites by 0.1. Most hardly moved, and a few by 1 eV or more. Those starts moved HSE06's vertical levels by 0.4 eV, and formation energies in both HSE06 and r²SCAN by 0.2, apart from two sites in Si₃N₄. Where we compared them, HSE06's gaps of such cells lay from about 1.5 eV under measured ones (SiO₂ and AlN) to about 1 over (Nb₂O₅), so whether a level near an edge is in a real film's gap isn't settled.", "check_against_measurements": "We found no measured level of an identified defect in an amorphous nitride. In HSE06, eleven vertical levels in amorphous oxides were 0.9 eV from measured absorption, photoemission and detrapping energies (root mean square), which misses our bar of 0.6, though an absorption also has the attraction that these leave out. The error in a change was 1.2 eV, against 2.1 for predicting none. HSE06's thermodynamic levels in two silicate glasses failed against redox potentials in melts: under 80% of pairs were in order, and changes were worse than predicting none. A melt compensates each charge and these cells don't, and the errors follow the defect's charge, by about 1 eV for each unit.", "definitions": "A level is the Fermi level at which two relaxed charges are equal in energy, whatever barrier lies between them. A vertical level keeps the atoms of its first charge, and has no attraction between electron and hole. Each method's edges are its own highest filled and lowest empty levels of the same cell with nothing added. They can be tail states, and they and the film's own traps can lie on the miscoordinated atoms that a fast quench leaves. U is the level at which a charge gains an electron less that at which it loses one. It is given only at sites where every carrier is on or beside the defect, and the spin on the Se changes in both steps with no bond between anions made or broken, so its mean needn't be the difference of the mean levels. A carrier counts as spread if under about half of it lies in a sphere of 15 atoms' volume. So small a cell can't hold a shallow, hydrogen-like state. A state with no unpaired electron is spin-restricted. Each method has its own state of each charge, which is the lowest that it found, except that one with a spread carrier has to be 0.7 eV lower to count, and one with a carrier trapped elsewhere 0.5 eV. Charges that weren't tried can be lower, as the film itself can trap further carriers. A bond is any contact within 0.45 Å of the covalent radii's sum that no third atom bridges at over 80°. Formation energies have the Fermi level at the method's own valence edge, and exchange atoms with trigonal Se and Si. They leave out what the glass itself gained, where undoing the defect shows a gain. If the Se held all the change, its formal valence would be the charge plus 4. An atom's spin or share is that in its Voronoi cell.", "charges_tried": ["+2", "+1", "0", "−1"], "site": "3 of 6", "place_angstrom": [3.14, 4.48, 7.02], "bonds_of_the_Si_that_was_there_in_r2scan": "O at 1.60, O at 1.60, O at 1.62, O at 1.63 Å", "the_host_cells_atoms_by_number_of_bonds_in_r2scan": {"Hf": {"5": 3, "6": 10, "7": 6, "8": 1}, "N": {"3": 8, "4": 12}, "O": {"2": 19, "3": 29, "4": 2}, "Si": {"4": 20}}, "structure_before_relaxing_made_from_the_r2scan_host": {"lattice_angstrom": [[11.173, -0.176, -0.069], [-0.179, 10.905, -0.076], [-0.07, -0.076, 11.481]], "positions_angstrom": {"Hf1": [9.82, 8.28, 0.69], "Hf2": [6.39, 10.63, 3.7], "Hf3": [3.21, 0.43, 2.74], "Hf4": [1.34, 8.07, 3.59], "Hf5": [1.79, 8.19, 10.33], "Hf6": [5.56, 7.29, 6.98], "Hf7": [5.02, 3.92, 2.46], "Hf8": [0.6, 6.17, 7.95], "Hf9": [10.5, 5.46, 2.31], "Hf10": [8.42, 5.91, 7.16], "Hf11": [3.77, 10.14, 5.66], "Hf12": [1.84, 3.45, 2.27], "Hf13": [9.34, 8.34, 8.86], "Hf14": [0.58, 10.73, 4.97], "Hf15": [7.4, 6.37, 3.82], "Hf16": [4.96, 10.08, 8.61], "Hf17": [9.96, 3.58, 8.81], "Hf18": [3.8, 6.68, 1.12], "Hf19": [6.39, 7.44, 10.22], "Hf20": [0.14, 4.32, 5.33], "N21": [3.0, 10.17, 9.88], "N22": [1.26, 10.11, 2.89], "N23": [10.41, 0.23, 6.31], "N24": [4.33, 10.01, 3.67], "N25": [6.77, 5.69, 5.77], "N26": [5.77, 7.52, 0.62], "N27": [3.21, 7.57, 2.92], "N28": [-0.15, 3.75, 3.24], "N29": [8.05, 8.77, 10.76], "N30": [10.16, 4.67, 6.95], "N31": [0.41, 4.94, 9.56], "N32": [5.6, 9.84, 10.6], "N33": [5.9, 3.23, 7.0], "N34": [0.13, 6.4, 4.53], "N35": [2.65, 0.86, 4.87], "N36": [6.21, 8.26, 3.45], "N37": [6.58, 3.26, 1.05], "N38": [10.32, 7.41, 7.2], "N39": [2.17, 6.42, 11.23], "N40": [5.38, 3.5, 9.83], "O41": [4.33, 7.89, 5.35], "O42": [5.39, 3.59, 4.41], "O43": [4.85, 5.0, 0.46], "O44": [5.8, 5.7, 2.91], "O45": [6.05, 0.85, 8.27], "O46": [3.55, 0.02, 7.58], "O47": [10.53, 1.79, 8.65], "O48": [4.35, 5.33, 6.32], "O49": [3.27, 4.53, 8.61], "O50": [7.12, 5.39, 10.91], "O51": [9.33, 2.32, 4.76], "O52": [8.28, 7.71, 2.04], "O53": [7.72, 0.86, 0.13], "O54": [3.26, 2.95, 6.56], "O55": [5.73, 0.74, 5.55], "O56": [3.17, 4.92, 2.18], "O57": [9.19, 3.77, 10.67], "O58": [1.89, 7.54, 8.53], "O59": [3.61, 2.39, 2.49], "O60": [2.57, 3.73, 10.94], "O61": [8.31, -0.14, 4.65], "O62": [9.6, 10.22, 8.66], "O63": [3.36, 8.66, 0.29], "O64": [2.17, 3.65, 4.31], "O65": [8.97, 2.17, 2.0], "O66": [6.62, 1.28, 2.65], "O67": [8.96, 6.23, 9.4], "O68": [0.69, 4.64, 0.92], "O69": [8.75, 5.17, 3.04], "O70": [10.76, 0.79, 3.36], "O71": [9.62, 6.13, 0.47], "O72": [10.89, 8.16, 10.39], "O73": [1.35, 1.44, 1.63], "O74": [0.79, 2.49, 5.97], "O75": [1.96, 9.22, 5.37], "O76": [1.73, 5.15, 6.59], "O77": [4.94, 7.91, 8.85], "O78": [6.12, 5.7, 8.39], "O79": [7.99, 1.48, 6.75], "O80": [5.44, 9.36, 6.83], "O81": [8.77, 7.02, 5.28], "O82": [7.54, 7.78, 7.85], "O83": [10.33, 10.18, 1.06], "O84": [6.92, 9.84, 1.54], "O85": [10.72, 8.76, 4.64], "O86": [3.07, 1.92, 9.27], "O87": [7.95, 4.03, 8.35], "O88": [1.12, 0.15, 8.35], "O89": [0.06, 7.61, 2.02], "O90": [4.17, 0.23, 1.01], "Si91": [2.61, 0.43, 8.86], "Si92": [5.66, 4.38, 5.75], "Si93": [6.31, 4.06, 8.46], "Si94": [2.3, 2.42, 5.38], "Si95": [6.02, 4.16, 11.29], "Si96": [10.72, 0.36, 7.96], "Si97": [0.38, 0.22, 2.14], "Si98": [9.03, 0.92, 5.64], "Si99": [1.39, 4.95, 10.96], "Si100": [10.34, 7.39, 5.42], "Si101": [8.78, 5.3, 10.76], "Si102": [9.96, 2.28, 3.25], "Si103": [7.15, 10.2, -0.09], "Si104": [4.07, 10.05, -0.21], "Si105": [6.72, 8.21, 1.81], "Si106": [4.5, 8.25, 3.76], "Si107": [7.47, 1.9, 1.4], "Si108": [3.61, 3.38, 9.73], "Si109": [6.37, 1.56, 6.84], "Se110": [3.14, 4.48, 7.02]}}, "gap_in_hse06_ev": 4.3, "gap_in_r2scan_ev": 3.34, "levels": [{"charges": "+2/+1", "above_valence_edge_in_hse06_ev": 1.71, "below_conduction_edge_in_hse06_ev": 2.59, "above_valence_edge_in_r2scan_ev": 0.86, "notes_on_hse06": ["Here a carrier lies mainly on the film's atoms beyond the defect's first neighbours at charge +2 and +1, in a trap that the film has anyway or that the defect made."]}, {"charges": "+1/0", "above_valence_edge_in_hse06_ev": 0.93, "below_conduction_edge_in_hse06_ev": 3.37, "above_valence_edge_in_r2scan_ev": 0.38, "notes_on_hse06": ["Here a carrier lies mainly on the film's atoms beyond the defect's first neighbours at charge +1, in a trap that the film has anyway or that the defect made."]}, {"charges": "0/−1", "above_valence_edge_in_hse06_ev": 2.11, "below_conduction_edge_in_hse06_ev": 2.19, "above_valence_edge_in_r2scan_ev": 1.29}, {"charges": "+2/0", "above_valence_edge_in_hse06_ev": 1.32, "below_conduction_edge_in_hse06_ev": 2.98, "above_valence_edge_in_r2scan_ev": 0.62, "notes_on_hse06": ["Here a carrier lies mainly on the film's atoms beyond the defect's first neighbours at charge +2, in a trap that the film has anyway or that the defect made."]}], "vertical_levels": [{"from_charge": "−1", "to_charge": "0", "above_valence_edge_in_hse06_ev": 0.24, "below_conduction_edge_in_hse06_ev": 4.06}], "states_in_hse06": [{"charge": "+2", "unpaired_electrons": 0, "carriers": "some trapped elsewhere in the film", "lowest_of_the_charges_tried_at_fermi_levels": "below 1.32 eV", "formation_energy_in_r2scan_ev": 7.51, "correction_included_in_hse06_ev": 0.68, "bonds_of_the_added_Se": "O at 1.71, O at 1.72, O at 1.77, O at 2.13 Å", "new_bonds_between_anions": ["N30–N38 at 1.54 Å"], "trapped_pairs": [{"what": "two holes, in a new bond", "mainly_on": [{"atom": "N30", "from_the_added_atom_angstrom": 4.5, "bonds": "N at 1.54, Hf at 2.23, Hf at 2.31, Hf at 2.34, Hf at 2.36 Å"}, {"atom": "N38", "from_the_added_atom_angstrom": 4.7, "bonds": "N at 1.54, Si at 1.79, Hf at 2.21, Hf at 2.27 Å"}]}], "other_minima": [{"uncorrected_energy_over_this_in_hse06_ev": 0.53, "unpaired_electrons": 0, "carriers": "on or beside the defect"}], "unpaired_electrons_tried_in_either_method": [0], "starts": {"HSE06": 2, "r²SCAN": 14}, "largest_force_ev_per_angstrom": 0.028, "relaxed_positions_of_atoms_that_moved_over_0.15_angstrom": {"Hf6": [5.76, 7.53, 6.96], "Hf8": [1.15, 5.81, 8.06], "Hf13": [9.27, 8.37, 9.13], "Hf14": [0.52, 10.52, 4.98], "Hf15": [7.35, 6.16, 3.71], "Hf19": [6.29, 7.52, 10.31], "Hf20": [0.19, 4.19, 5.13], "N25": [6.64, 5.86, 5.77], "N28": [-0.13, 3.66, 3.11], "N30": [10.37, 4.99, 6.95], "N33": [5.96, 3.34, 6.81], "N34": [0.19, 6.18, 4.29], "N35": [2.48, 0.78, 5.1], "N38": [10.57, 6.52, 6.98], "N40": [5.29, 3.68, 9.64], "O42": [6.57, 3.86, 4.0], "O44": [5.63, 5.86, 2.72], "O45": [6.04, 1.0, 8.23], "O47": [10.3, 1.77, 8.66], "O48": [4.35, 4.54, 4.93], "O49": [2.9, 4.59, 8.54], "O51": [9.51, 2.43, 4.79], "O59": [3.71, 2.38, 2.67], "O61": [8.35, 0.02, 4.59], "O62": [9.7, 10.09, 8.51], "O64": [1.97, 3.36, 4.36], "O69": [8.77, 5.11, 2.88], "O74": [0.82, 2.75, 6.41], "O76": [2.04, 5.27, 6.18], "O77": [5.03, 8.04, 8.81], "O78": [6.18, 5.83, 8.27], "O80": [5.49, 9.54, 6.83], "O81": [8.82, 6.73, 5.17], "O82": [7.75, 7.86, 7.7], "O85": [10.76, 8.5, 4.82], "O87": [7.96, 4.09, 8.21], "Si92": [5.97, 4.34, 5.41], "Si93": [6.29, 4.17, 8.3], "Si94": [2.17, 2.33, 5.62], "Si100": [10.41, 6.99, 5.26], "Si108": [3.5, 3.48, 9.6], "Se110": [3.6, 4.64, 6.53]}}, {"charge": "+1", "unpaired_electrons": 1, "carriers": "some trapped elsewhere in the film", "formation_energy_in_r2scan_ev": 8.36, "correction_included_in_hse06_ev": 0.22, "bonds_of_the_added_Se": "O at 1.70, O at 1.72, O at 1.77, O at 2.23 Å", "atoms_with_most_spin": [{"atom": "N26", "spin": 0.81, "from_the_added_atom_angstrom": 6.5, "bonds": "Si at 1.76, Hf at 2.17, Hf at 2.30 Å"}], "other_minima": [{"uncorrected_energy_over_this_in_hse06_ev": 0.08, "unpaired_electrons": 1}, {"uncorrected_energy_over_this_in_hse06_ev": 0.71, "unpaired_electrons": 1}], "unpaired_electrons_tried_in_either_method": [1], "starts": {"HSE06": 3, "r²SCAN": 25}, "largest_force_ev_per_angstrom": 0.028, "relaxed_positions_of_atoms_that_moved_over_0.15_angstrom": {"Hf6": [5.7, 7.48, 6.96], "Hf7": [5.03, 4.03, 2.62], "Hf15": [7.35, 6.13, 3.79], "Hf19": [6.53, 7.42, 10.07], "N25": [6.63, 5.85, 5.86], "N33": [5.91, 3.34, 6.89], "N35": [2.53, 0.82, 5.01], "O42": [6.71, 3.98, 4.06], "O44": [5.71, 5.95, 2.63], "O48": [4.44, 4.41, 4.79], "O49": [3.08, 4.48, 8.5], "O51": [9.48, 2.41, 4.78], "O64": [1.97, 3.48, 4.33], "O67": [8.69, 6.38, 9.48], "O74": [0.79, 2.63, 6.27], "O76": [1.87, 5.2, 6.4], "O77": [5.05, 8.04, 8.83], "O78": [5.97, 5.81, 8.41], "O80": [5.44, 9.51, 6.81], "O81": [8.77, 6.86, 5.22], "O87": [7.9, 4.18, 8.31], "Si92": [5.93, 4.33, 5.45], "Si93": [6.26, 4.18, 8.39], "Si94": [2.18, 2.37, 5.5], "Se110": [3.45, 4.61, 6.78]}}, {"charge": "0", "unpaired_electrons": 0, "carriers": "on or beside the defect", "lowest_of_the_charges_tried_at_fermi_levels": "above 1.32 eV and below 2.11 eV", "formation_energy_in_r2scan_ev": 8.75, "bonds_of_the_added_Se": "O at 1.73, O at 1.73, O at 1.81, O at 1.98 Å", "other_minima": [{"uncorrected_energy_over_this_in_hse06_ev": 0.09, "unpaired_electrons": 0}], "unpaired_electrons_tried_in_either_method": [0, 2], "starts": {"HSE06": 2, "r²SCAN": 37}, "largest_force_ev_per_angstrom": 0.028, "relaxed_positions_of_atoms_that_moved_over_0.15_angstrom": {"Hf6": [5.79, 7.48, 6.98], "Hf8": [0.79, 5.97, 7.96], "Hf13": [9.47, 8.28, 8.81], "N32": [5.57, 9.98, 10.66], "N33": [5.92, 3.32, 6.84], "N35": [2.59, 0.84, 5.01], "N37": [6.49, 3.2, 0.91], "N38": [10.44, 7.27, 7.2], "N40": [5.21, 3.64, 9.67], "O42": [6.3, 3.58, 4.08], "O44": [5.73, 5.81, 2.81], "O48": [4.27, 4.73, 5.1], "O49": [2.77, 4.48, 8.56], "O59": [3.67, 2.42, 2.63], "O64": [2.01, 3.48, 4.34], "O67": [8.8, 6.3, 9.42], "O74": [0.82, 2.61, 6.26], "O76": [1.92, 5.26, 6.32], "O77": [5.13, 8.06, 8.86], "O78": [6.04, 5.8, 8.31], "O80": [5.49, 9.51, 6.84], "O81": [8.84, 6.89, 5.24], "O82": [7.7, 7.81, 7.68], "Si92": [5.87, 4.32, 5.43], "Si93": [6.23, 4.16, 8.33], "Si94": [2.24, 2.39, 5.53], "Si95": [5.91, 4.13, 11.18], "Si108": [3.41, 3.43, 9.63], "Se110": [3.5, 4.7, 6.73]}}, {"charge": "−1", "unpaired_electrons": 1, "carriers": "on or beside the defect", "lowest_of_the_charges_tried_at_fermi_levels": "above 2.11 eV", "formation_energy_in_r2scan_ev": 10.04, "correction_included_in_hse06_ev": 0.03, "bonds_of_the_added_Se": "O at 1.66, O at 1.75, Hf at 2.84 Å", "atoms_with_most_spin": [{"atom": "Se110", "spin": 0.5}], "unpaired_electrons_tried_in_either_method": [1], "starts": {"HSE06": 1, "r²SCAN": 31}, "largest_force_ev_per_angstrom": 0.033, "relaxed_positions_of_atoms_that_moved_over_0.15_angstrom": {"Hf2": [6.48, 10.49, 3.7], "Hf5": [1.71, 8.19, 10.46], "Hf8": [0.48, 6.29, 7.85], "Hf9": [10.29, 5.52, 2.4], "Hf15": [7.02, 6.02, 3.95], "Hf16": [4.93, 10.02, 8.75], "Hf19": [6.54, 7.22, 10.19], "Hf20": [0.3, 4.44, 5.39], "N21": [2.91, 10.02, 9.95], "N23": [10.6, 0.49, 6.25], "N25": [6.4, 5.58, 5.92], "N28": [-0.26, 3.86, 3.19], "N32": [5.48, 10.04, 10.74], "N33": [6.01, 3.05, 7.0], "N34": [-0.18, 6.48, 4.35], "N35": [2.71, 1.03, 5.02], "N37": [6.5, 3.13, 1.06], "N38": [10.12, 7.41, 7.11], "O42": [6.16, 3.81, 4.13], "O44": [5.4, 5.84, 2.78], "O45": [6.14, 0.72, 8.33], "O48": [3.84, 6.24, 7.11], "O49": [3.44, 3.98, 8.24], "O50": [7.16, 5.21, 10.95], "O54": [4.01, 3.59, 5.51], "O58": [1.76, 7.69, 8.62], "O60": [2.62, 3.74, 10.75], "O62": [9.52, 10.22, 8.42], "O64": [1.91, 3.6, 4.21], "O69": [8.5, 5.17, 2.99], "O74": [1.41, 3.01, 6.45], "O76": [1.43, 5.77, 6.29], "O77": [5.09, 7.92, 9.01], "O79": [8.1, 1.34, 6.8], "O81": [8.51, 6.91, 5.24], "O86": [3.1, 1.69, 9.4], "O90": [3.93, 0.28, 1.04], "Si91": [2.56, 0.26, 8.91], "Si92": [5.58, 4.01, 5.65], "Si94": [2.62, 2.72, 5.4], "Si100": [10.1, 7.4, 5.33], "Si108": [3.67, 3.16, 9.65], "Si109": [6.48, 1.39, 6.91], "Se110": [3.17, 5.69, 8.52]}}]}